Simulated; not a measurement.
{"molecule": "pyridazine", "what": "The cross section and rate for the ionisation of pyridazine by electrons, with its polarisability, in the gas", "formula": "C4H4N2", "smiles": "c1ccnnc1", "about": "Each species is calculated as one molecule in vacuum, in its lowest form found. Molecules are chosen to fill series, and some have never been made.", "series": ["The ions of aromatic heterocycles, in the gas"], "method": {"structure": "The lowest form found of the neutral, a singlet, from starts that the learned potential OrbMol-v2 proposed. It was relaxed in ωB97X-D3(BJ), in PySCF.", "cross_section": "The binary-encounter-Bethe (BEB) model of Kim and Rudd (Phys. Rev. A 50, 3954), a formula with no fitted constant, on the binding and kinetic energies of Hartree–Fock orbitals from PySCF 2.15.1. Those are in def2-TZVP. The level with the largest share (99%) of the orbital that ωB97X-D3(BJ)'s ion lacks is moved to ωB97M-V's vertical ionisation energy, as is any that lies above that, and the others keep Hartree–Fock's energies, which are often too deep. The rates depend strongly on those levels, so they're rougher than the peak. It's the total over all the ions that a collision gives, but leaves out excitation followed by autoionisation. Orbitals of like energies are listed together.", "on_G₀W₀'s_levels": "The same sum, on ωB97X-D3(BJ)'s orbitals in that basis, with their binding energies from PySCF's G₀W₀ (density-fitted, by analytic continuation), and with no level moved. Each estimates a band of the photoelectron spectrum, without spin–orbit coupling, though beyond about 20 eV a real band often breaks up into satellites. Levels that DFT puts deeper than 40 eV only keep DFT's energies, and are marked so. A level's make-up is Löwdin's, in the free atoms' orbitals.", "dipole_and_polarisability": "ωB97M-V without its VV10 term, in PySCF, with all electrons in x2c-TZVPPall and diffuse functions. The polarisability is the electronic part alone, from the dipole in small static fields."}, "checks_against_measurements": ["On 13 measured peak cross sections of main-group molecules (etchants, CO2 and halides of Si, Ga, Ge and Sn), BEB on Hartree–Fock's levels is off by a mean of 1.54 Å² (20.6%), and it misses the limits that were set beforehand (20% in values, 50% in their differences, and 85% of those with the right sign). Its mean signed error is -9.8%, and its largest is 3.71 Å². Its differences between related molecules are 38% off, and 10 of the 11 that are clearly not zero have the right sign. On those 13, BEB on G₀W₀'s levels is off by 22.7%, and misses the limits too. On 7 more (alcohols, oxides of nitrogen and C2H2), which are too few to judge, the two are off by 12.5% and 20.6%, or 16.1% and 19.5% with a rough value for SiMe4.", "The rates, and the cross sections away from the peak, aren't checked.", "On 240 measured photoelectron bands up to 20 eV, of 50 small closed-shell molecules with no metal (matched in order), G₀W₀ is off by a mean of 0.24 eV (1.6%) and at most 1.0 eV, which passes the limit of 3% that was set beforehand. On 58 measured first bands of closed shells, many with heavy atoms, G₀W₀ is off by a mean of 0.15 eV (1.3%) and at most 0.5 eV, which passes the limit of 3% that was set beforehand. Radicals' aren't checked.", "On 16 measured polarisabilities (of hydrides, halides, three metallocenes and OsO4), ωB97M-V is off by a mean of 0.31 Å³ (3.6%), which passes the limit of 6% that was set beforehand, as do its trends. Its mean signed error is -2.2%, and its largest is 0.93 Å³. Its differences between related molecules are 11% off, and 23 of the 23 that are clearly not zero have the right sign."], "vertical_ionisation_energy_eV": {"ωB97M-V": 9.21, "PBE0-D3(BJ)": 9.03, "r²SCAN-D4": 8.87, "B2GP-PLYP-D3(BJ)": 9.07, "CCSD(T)": 9.21}, "Hartree–Fock_orbitals_[binding_eV,kinetic_eV,electrons]": [[10.5, 32.4, 2], [11.0, 56.9, 2, "moved to the ionisation energy"], [11.1, 32.4, 2], [13.1, 46.8, 2], [15.8, 30.7, 2], [16.2, 37.1, 4], [18.1, 36.6, 2], [19.1, 44.5, 2], [19.9, 28.8, 2], [24.4, 45.2, 4], [30.3, 44.7, 2], [30.4, 52.0, 2], [36.8, 52.5, 2], [306.8, 435.8, 8], [424.7, 602.1, 4]], "BEB_cross_section_Å²": {"10 eV": 0.0852, "12 eV": 0.588, "15 eV": 1.66, "20 eV": 3.69, "30 eV": 7.15, "50 eV": 10.4, "70 eV": 11.2, "100 eV": 11.1, "200 eV": 9.04, "500 eV": 5.4, "1000 eV": 3.3}, "its_peak": {"eV": 80, "Å²": 11.3}, "BEB_rate_coefficient_for_Maxwellian_electrons_m³_per_s": {"kT = 2 eV": {"value": 2.9e-16, "with_the_methods'_highest_and_lowest_ionisation_energies": [2.9e-16, 3.3e-16]}, "kT = 3 eV": {"value": 2.3e-15, "with_the_methods'_highest_and_lowest_ionisation_energies": [2.3e-15, 2.4e-15]}, "kT = 5 eV": {"value": 1.4e-14, "with_the_methods'_highest_and_lowest_ionisation_energies": [1.4e-14, 1.5e-14]}, "kT = 10 eV": {"value": 7.3e-14, "with_the_methods'_highest_and_lowest_ionisation_energies": [7.3e-14, 7.5e-14]}}, "on_G₀W₀'s_levels": {"G₀W₀_levels_[binding_eV,kinetic_eV,electrons,make-up]": [[9.4, 58.5, 2, "68% N 2p"], [10.7, 34.8, 2, "74% C 2p, 24% N 2p"], [11.1, 35.0, 2, "63% C 2p, 34% N 2p"], [11.6, 47.8, 2, "60% N 2p"], [14.6, 32.4, 2, "49% N 2p, 46% C 2p"], [14.6, 38.7, 2, "54% C 2p, 22% N 2p"], [15.0, 36.7, 2, "66% C 2p, 24% H 1s"], [16.6, 37.5, 2, "41% C 2p, 37% H 1s"], [17.2, 45.0, 2, "62% C 2p, 29% N 2p"], [18.1, 28.8, 2, "55% C 2p, 24% H 1s"], [21.5, 45.8, 2, "34% N 2p, 28% C 2s"], [21.5, 46.3, 2, "47% C 2p, 24% C 2s"], [26.0, 45.8, 2, "57% C 2s, 20% C 2p"], [26.1, 52.9, 2, "39% C 2s, 23% N 2s"], [31.1, 53.2, 2, "55% N 2s"], [280.7, 435.4, 8, "99% C 1s", "DFT's"], [393.2, 601.4, 4, "100% N 1s", "DFT's"]], "BEB_cross_section_Å²": {"10 eV": 0.058, "12 eV": 0.522, "15 eV": 1.69, "20 eV": 4.16, "30 eV": 8.04, "50 eV": 11.5, "70 eV": 12.4, "100 eV": 12.2, "200 eV": 9.85, "500 eV": 5.86, "1000 eV": 3.57}, "its_peak": {"eV": 78, "Å²": 12.4}, "BEB_rate_coefficient_for_Maxwellian_electrons_m³_per_s": {"kT = 2 eV": 2.9e-16, "kT = 3 eV": 2.3e-15, "kT = 5 eV": 1.5e-14, "kT = 10 eV": 8.1e-14}, "agreement": "Its first level, at 9.42 eV, is 2% above ωB97M-V's vertical ionisation energy. Its peak is 10% above that on Hartree–Fock's levels, and its rate at kT = 3 eV is 4% above theirs."}, "in_ωB97M-V": {"dipole_moment_D": 4.23, "mean_polarisability_Å³": 8.68}, "atoms_in_ωB97X-D3(BJ)_Å": "C 0.000 0.000 0.000; C 1.370 0.069 -0.099; C 2.066 -1.136 -0.037; N 1.479 -2.317 0.106; N 0.161 -2.384 0.201; C -0.556 -1.269 0.150; H -0.629 0.882 -0.035; H 1.896 1.010 -0.218; H 3.149 -1.166 -0.108; H -1.629 -1.408 0.237", "run_times": ["ωB97X-D3(BJ) relaxations of a neutral species, with its vibrations, and its single points in four functionals and with spin–orbit coupling, and its ions at that structure, its Hartree–Fock orbitals and its dipole in small fields, in PySCF (10 atoms): 638 s on 4 vCPUs (AMD EPYC).", "ωB97X-D3(BJ) single points of a neutral and its cation, with the neutral's Hartree–Fock orbitals and G0W0 levels, in PySCF (10 atoms): 35 s on 4 vCPUs (AMD EPYC)."]}